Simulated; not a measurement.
{"formula": "Pd6Cu5As", "space_group": "Immm", "property": "Bader charges", "method": {"name": "r²SCAN, with Bader's analysis of the density", "program": "our DFT code", "known_error": "In our tests on over 100 crystals, our DFT code's and VASP's mean charges of an element differed by 0.01 e in the median, and by about 0.3 e at most, in perchlorates, where our DFT code's match a calculation with all the electrons."}, "notes": ["A Bader charge is not an oxidation state: in a salt it's usually smaller, and in an alloy it also counts how the atoms share the space.", "Our own script averages the atoms' charges, and gives any maximum of the density on a bond between two like atoms of a non-metal or metalloid to those atoms.", "Electrons between the atoms, as in an electride, count as an atom's unless the density has a maximum there."], "values": {"mean_charges_e": {"Pd": -0.23, "Cu": 0.24, "As": 0.21}, "mean_basin_volumes_Å3": {"Pd": 15.5, "Cu": 11.2, "As": 13.6}}, "structure": {"cell": {"a": 4.094, "b": 6.512, "c": 12.17}, "sites": [["Pd", "4g", 0, 0.265, 0], ["Pd", "8l", 0, 0.2394, 0.3371], ["Cu", "2b", 0, 0.5, 0.5], ["Cu", "4i", 0, 0, 0.1626], ["Cu", "4j", 0.5, 0, 0.3163], ["As", "2c", 0.5, 0.5, 0]], "relaxed_in": "r²SCAN", "starting_structure": "a calculated one from the Alexandria database"}, "ground_state": {"method": "r²SCAN", "program": "our DFT code", "energy_above_hull_meV_per_atom": 0, "magnetic_order": "none"}, "run_times": {"this_property": ["Our DFT code, r²SCAN single point with Bader charges (12 atoms, 540 k-points): 75 s on 4 vCPUs (AMD EPYC)."]}}